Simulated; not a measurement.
{"formula": "Cs2EuF5", "space_group": "C2/m", "property": "Bader charges", "method": {"name": "r²SCAN, with Bader's analysis of the density", "program": "our DFT code", "known_error": "In our tests on over 100 crystals, our DFT code's and VASP's mean charges of an element differed by 0.01 e in the median, and by about 0.3 e at most, in perchlorates, where our DFT code's match a calculation with all the electrons."}, "notes": ["A Bader charge is not an oxidation state: in a salt it's usually smaller, and in an alloy it also counts how the atoms share the space.", "Our own script averages the atoms' charges, and gives any maximum of the density on a bond between two like atoms of a non-metal or metalloid to those atoms.", "The remaining notes are on the crystal's structure and ground state.", "r²SCAN puts Eu's filled 4f levels too high, which narrows the gap of a compound of divalent Eu or closes it, and its volume can be 5% too small. It also binds trivalent Eu too weakly, by about 0.6 eV for each Eu atom beyond its usual error, in our test against measurement.", "Beside the open 4f shell of trivalent Ce, Eu or Yb, the gap in r²SCAN usually opens at the 4f levels, and was 4 to 8 times too narrow in our tests on five oxides.", "r²SCAN can choose the wrong magnetic order, or give one to a crystal that really has none."], "caution": "The crystal's structure or ground state is in some doubt; see the notes after the results.", "values": {"mean_charges_e": {"Cs": 0.92, "Eu": 2.26, "F": -0.82}, "mean_basin_volumes_Å3": {"Cs": 35.2, "Eu": 15.3, "F": 17.5}}, "structure": {"cell": {"a": 14.891, "b": 6.584, "c": 8.275, "beta": 120.77}, "sites": [["Cs", "4i", 0.0216, 0, 0.7572], ["Cs", "4i", 0.3295, 0, 0.7237], ["Eu", "4i", 0.3199, 0, 0.2265], ["F", "4e", 0.25, 0.25, 0], ["F", "4i", 0.1644, 0, 0.203], ["F", "4i", 0.4448, 0, 0.1589], ["F", "8j", 0.13, 0.2531, 0.5684]], "relaxed_in": "r²SCAN", "starting_structure": "a guess, made by putting other elements into another crystal's structure, and relaxing or resizing it with learned potentials"}, "ground_state": {"method": "r²SCAN", "program": "our DFT code", "energy_above_hull_meV_per_atom": 2, "magnetic_order": "ferromagnetic", "kind_of_order_is_decided_in_this_method": false}, "notes_on_the_results": {"notes": ["The remaining notes are on the crystal's structure and ground state.", "Its Eu has a moment of about 6 μB, which marks it as trivalent, or nearly so. The real trivalent ion has no moment in its ground state, since its orbital moment, which is left out here, cancels its spin. r²SCAN also puts its one empty majority-spin 4f level at or just above the Fermi level, which closes any real gap or makes it far too narrow.", "The magnetic order is undecided, since the lowest states are too close to rank with confidence."]}, "run_times": {"this_property": ["Our DFT code, r²SCAN single point with Bader charges (16 atoms, 128 k-points, spin-polarised): 48 s on 16 vCPUs (AMD EPYC)."]}}